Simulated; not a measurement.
{"formula": "Nb2Fe3Ru", "space_group": "R-3m", "property": "Bader charges", "method": {"name": "r²SCAN, with Bader's analysis of the density", "program": "our DFT code", "known_error": "In our tests on over 100 crystals, our DFT code's and VASP's mean charges of an element differed by 0.01 e in the median, and by about 0.3 e at most, in perchlorates, where our DFT code's match a calculation with all the electrons."}, "notes": ["A Bader charge is not an oxidation state: in a salt it's usually smaller, and in an alloy it also counts how the atoms share the space.", "Our own script averages the atoms' charges, and gives any maximum of the density on a bond between two like atoms of a non-metal or metalloid to those atoms.", "Electrons between the atoms, as in an electride, count as an atom's unless the density has a maximum there.", "The remaining notes are on the crystal's structure and ground state.", "r²SCAN puts the magnetic metals Cr, Fe and Co too low in energy beside many of their compounds, so one that has been made can seem unstable, most of all where that element is among its competing phases.", "r²SCAN can give a metal moments that are too large, or that the real one lacks, and can choose the wrong order."], "values": {"mean_charges_e": {"Nb": 0.93, "Fe": -0.2, "Ru": -1.26}, "mean_basin_volumes_Å3": {"Nb": 14.9, "Fe": 12.5, "Ru": 17.8}}, "structure": {"cell": {"a": 4.871, "c": 12.431}, "sites": [["Nb", "6c", 0, 0, 0.3732], ["Fe", "9d", 0.5, 0, 0.5], ["Ru", "3a", 0, 0, 0]], "relaxed_in": "r²SCAN", "starting_structure": "a calculated one from the Alexandria database"}, "ground_state": {"method": "r²SCAN", "program": "our DFT code", "energy_above_hull_meV_per_atom": 51, "magnetic_order": "antiferromagnetic"}, "run_times": {"this_property": ["Our DFT code, r²SCAN single point with Bader charges (12 atoms, 500 k-points, spin-polarised): 24 s on 16 vCPUs (AMD EPYC)."]}}